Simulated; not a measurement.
{"formula": "HfO2", "space_group": "Pnma", "property": "point defect", "of": {"defect": "Hf vacancy"}, "method": {"name": "HSE06 supercell at one k-point, with the atoms held where r²SCAN left them after a search in PBEsol, and corrected for its size", "program": "VASP 6.6.1, with our DFT code for the band gap and the permittivities, and pydefect 0.10.1 for the correction", "known_error": "This sort of defect wasn't checked systematically, but donors' levels deeper than 0.1 eV were 0.3 eV from measured ones on average, and anion vacancies' 0.5 eV; it binds localised holes less deeply than our study in r²SCAN, by up to 2 eV in the widest gaps."}, "notes": ["Charges from +2 to −4 were calculated, in a supercell of 96 atoms whose images lie 10.8 Å apart. There, at one mean-value k-point, away from Γ, VASP relaxed 67 defect structures with PBEsol, and then, with r²SCAN, the best at each charge that the defect held. A relaxation stops, often at its first step in the second functional, once it is predicted to gain under 4 meV more in the first or 8 meV in the second, and that gain is counted. One that runs out of steps may have up to 50 meV left. The size correction (after Kumagai and Oba) uses a static permittivity of 25 to 27 by axis.", "At a charge of −2 or above, the vacancy's holes can bond the anions around it in many ways. So further starting structures brought those anions together, or moved one towards the empty site. The most promising new structures, if any, were also relaxed in r²SCAN, and count where it finds them clearly lower. A still lower one isn't ruled out.", "Only the nearest neighbours are listed, so longer bonds may be left out.", "The remaining notes are on the crystal's structure and ground state.", "The gap in r²SCAN is typically 20 to 30% too narrow, by our tests."], "caution": "Some of these results are doubtful; see the notes after them.", "values": {"host_band_gap_eV": 4.98, "stable_charges": null, "transition_levels": [{"charges": "+2/0", "above_valence_band_eV": null, "below_conduction_band_eV": null}, {"charges": "0/-2", "above_valence_band_eV": null, "below_conduction_band_eV": null}, {"charges": "-2/-4", "above_valence_band_eV": 2.07, "below_conduction_band_eV": 2.91}]}, "structure": {"cell": {"a": 5.541, "b": 3.317, "c": 6.468}, "sites": [["Hf", "4c", 0.2479, 0.25, 0.109], ["O", "4c", 0.3602, 0.25, 0.4244], ["O", "4c", 0.4775, 0.25, 0.8404]], "relaxed_in": "r²SCAN", "starting_structure": "a calculated one from the Materials Project"}, "ground_state": {"method": "r²SCAN", "program": "our DFT code", "energy_above_hull_meV_per_atom": 116, "magnetic_order": "none"}, "notes_on_the_results": {"notes": ["VASP then ran HSE06 on six of the defect's structures and on the perfect cell, with the atoms held. Those are the states that were stable in r²SCAN or might become so, and the hybrid hasn't tested any other charge. The valence-band top is the perfect cell's highest level, moved by r²SCAN's step from its k-point to the true top, and the gap of 5.0 eV is HSE06's by our DFT code. These values leave out spin–orbit coupling, which narrows the ground state's gap by 0.05 eV.", "As the Fermi level rises through the gap, the defect's charge seems to go from +2 to 0, then −2, then −4. (+2/0) isn't settled: at a charge of +1, its electron might trap itself in so polar a crystal, and no distortion that would trap it was calculated. Whatever that state's energy, the charges +2 and 0 cross 0.73 eV above the valence-band top and 4.25 eV below the conduction-band bottom. The charge of 0 may not be stable at all, since the state at a charge of +1 may lie lower. (0/−2) isn't settled: at a charge of −1, its hole might trap itself in so polar a crystal, and no distortion that would trap it was calculated. Whatever that state's energy, the charges 0 and −2 cross 1.06 eV above the valence-band top and 3.92 eV below the conduction-band bottom. The charge of 0 may not be stable at all, since the state at a charge of −1 may lie lower. (−2/−4) lies 2.07 eV above the valence-band top and 2.91 eV below the conduction-band bottom. It takes more than one electron at once (negative U), and there the charge −3 lies 0.11 eV higher.", "Counting from the valence-band top, the study from r²SCAN's energies, in the same gap, has (+2/0) unsettled at 0.68 eV; (0/−2) unsettled at 0.99 eV; (−2/−3) unsettled at 1.73 eV; (−3/−4) at 2.09 eV. That study's energy at a charge of −3 isn't plain r²SCAN's, whose self-interaction tends to spread a carrier. The trapped hole's energy is taken from its orbital, as calculated in the same structure without that carrier. Not all of that study's levels are settled.", "At a charge of −4, its 9 nearest O (at first 2.13 to 2.56 Å away) move by 0.1 to 0.3 Å outwards. At a charge of −2, its 9 nearest O (at first 2.13 to 2.56 Å away) move by up to 0.4 Å outwards and 0.3 Å inwards, and two O have formed a bond of 1.49 Å. At a charge of 0, one O atom nearby moves 1.8 Å towards the site, and then has 2 O at 1.47 Å. At a charge of +2, one O atom nearby moves 1.9 Å, into the empty site, and then has 2 O at 1.37 to 1.47 Å, and 4 atoms have between them formed 3 O–O bonds of 1.37 to 1.55 Å.", "At a charge of 0, HSE06 leaves a force of 1.6 eV/Å, net of any in the perfect cell, on an atom, so that state might gain up to some tenths of an eV by relaxing. With self-interaction taken out, the study in r²SCAN traps a hole 2.09 eV from the valence-band top, at a charge of −3. Methods can differ by half an eV or more on such a carrier, even on one structure.", "HSE06 often makes so wide a gap too narrow, by a few tenths of an eV or, in the widest, by over 2 eV, so levels may lie further from one edge or both than is given, and one just inside the true gap may be missed.", "The remaining notes are on the crystal's structure and ground state.", "The crystal lies 116 meV per atom above another structure of this formula, a measured one (COD 1528988) in space group P2_1/c."]}, "run_times": {"this_property": ["Our DFT code, r²SCAN single point (12 atoms, 72 k-points): 4 s on 4 vCPUs (Intel Xeon 6975P-C).", "Our DFT code, HSE06 single point (12 atoms, 54 k-points): 21 s on 16 vCPUs (AMD EPYC).", "Our DFT code, r²SCAN single point with band energies (12 atoms, 250 k-points, bands at 4 k-points): 8 s on 4 vCPUs (AMD EPYC 9R45).", "Our DFT code, r²SCAN DFPT Γ-point phonons, permittivity and Born charges with their ground state (12 atoms, 72 k-points, further k-points of its own for the field's response): 21 s on 16 vCPUs (AMD EPYC).", "pydefect, finite-size charge corrections, 69 runs: 2 to 5 s each on 4 vCPUs, summing to 3.0 min.", "Its runs, timed or not, include those on the perfect crystal, and the semilocal search for the defect's structures."]}}